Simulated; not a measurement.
{"formula": "TiPd4Zn2Ga", "space_group": "P4/mmm", "property": "electric field gradients and quadrupole couplings", "method": {"name": "r²SCAN", "program": "our DFT code", "known_error": "In our tests on 74 crystals, 83 quadrupole couplings of various elements lay typically 10% from the measured ones, and within 25% four times in five, though small ones can be far off."}, "notes": ["The gradients are for atoms at rest. Vzz is the tensor's principal value of largest size. A coupling is the size of eQVzz/h, for the isotope's tabulated quadrupole moment Q (Stone, IAEA, INDC(NDS)-0833, 2021). A site's number counts its element's sites in the structure's order.", "The gradient at Pd is what is left of large parts that cancel. In our repeats of gradients over 0.3 × 10²¹ V/m² that passed our other checks, our DFT code's and VASP's sizes differed by over a quarter at 3 of 36 sites of Pd and 12 of 55 of Pt."], "caution": "Some of these results are doubtful; see the notes after them.", "values": {"sites": {"Ti": {"Vzz_1e21_V_per_m2": 1.64, "asymmetry": 0.0, "isotope": "49Ti", "quadrupole_coupling_size_MHz": 9.78, "highest_NQR_line_MHz": 2.1}, "Pd": {"Vzz_1e21_V_per_m2": 5.37, "asymmetry": 0.11, "isotope": "105Pd", "quadrupole_coupling_size_MHz": 85.7, "highest_NQR_line_MHz": 25.6}, "Zn1": {"Vzz_1e21_V_per_m2": -0.13, "asymmetry": 0.0, "isotope": "67Zn", "quadrupole_coupling_size_MHz": 0.385, "highest_NQR_line_MHz": 0.116}, "Zn2": {"Vzz_1e21_V_per_m2": 3.44, "asymmetry": 0.0, "isotope": "67Zn", "quadrupole_coupling_size_MHz": 10.1, "highest_NQR_line_MHz": 3.04}, "Ga": {"Vzz_1e21_V_per_m2": 1.59, "asymmetry": 0.0, "Vzz_axis": "along c (towards a neighbouring Zn)", "isotope": "69Ga", "quadrupole_coupling_size_MHz": 6.57, "highest_NQR_line_MHz": 3.28}}}, "structure": {"cell": {"a": 4.463, "c": 5.803}, "sites": [["Ti", "1a", 0, 0, 0], ["Pd", "4i", 0, 0.5, 0.2553], ["Zn", "1b", 0, 0, 0.5], ["Zn", "1c", 0.5, 0.5, 0], ["Ga", "1d", 0.5, 0.5, 0.5]], "relaxed_in": "r²SCAN", "starting_structure": "a calculated one from the Open Quantum Materials Database"}, "ground_state": {"method": "r²SCAN", "program": "our DFT code", "energy_above_hull_meV_per_atom": 49, "magnetic_order": "none"}, "notes_on_the_results": {"notes": ["By Löwdin's projections, Ga's p orbital along the axis of Vzz holds 0.87 electrons, and the two across it 0.93 each on average. These counts move charge from anions to cations, so they compare only between sites with like neighbours, and to about 0.03 electron. In our tests an imbalance of under 0.2 electron followed the gradient poorly.", "At Ti, Pd, Zn1 and Zn2, a coarser mesh of k-points may change the gradient by up to a quarter, or by 0.04 × 10²¹ V/m² where it is small."]}, "run_times": {"this_property": ["Our DFT code, r²SCAN single point with electric field gradients (8 atoms, 3,240 k-points): 18 s on 16 vCPUs (AMD EPYC).", "Our DFT code, r²SCAN single point with electric field gradients (8 atoms, 1,568 k-points): 39 s on 4 vCPUs (AMD EPYC).", "Our DFT code, r²SCAN single point (8 atoms, 768 k-points): 27 s on 4 vCPUs (AMD EPYC).", "Together these used 9.2 vCPU-minutes."]}}